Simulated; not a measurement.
{"formula": "MnTiGeO6", "space_group": "P4_2nm", "property": "magnetic ordering temperature, exchange couplings and magnons", "method": {"name": "r²SCAN+U (U = 1.7 eV on Mn and 1.4 eV on Ti) fit to collinear orders' energies, with a classical Monte Carlo", "program": "The DFT code and UppASD 6.0.2", "known_error": "On oxides and fluorides with a U it was mostly too low, and came within a quarter of the measured ordering temperature for 7 of 9 in our first test but only 1 of 11 in a second, where it gave 0.1 to 2 times the measured one, and it was far too high for a ferromagnetic iodide."}, "notes": ["These values belong to the calculated collinear order, which may well not be the real one, and another order would have others.", "The couplings are from the energies of collinear orders, with the relaxed crystal held. 14 runs were made, in cells of up to 36 atoms. The k-meshes have 24 to 75 points.", "The model leaves out anisotropy, which can hold a collinear order against a small gain.", "The Curie–Weiss temperature is much rougher than an ordering temperature, and can have the wrong sign where couplings compete.", "A coupling's neighbours are the number of such pairs that an atom of its first site has, on average.", "With the same couplings, quantum spins S would have mean-field and Curie–Weiss temperatures (S + 1)/S times as large as these classical ones.", "With a U the couplings and magnons may still be too strong. Classical spins order too low, which can hide that in the temperature.", "The remaining notes are on the crystal's structure and ground state.", "In our tests on oxides, the gap in r²SCAN with a U missed measured ones by 0.5 eV on average, and was about as often too wide as too narrow.", "r²SCAN+U can choose the wrong magnetic order, or give one to a crystal that really has none."], "caution": "Some of these results are doubtful; see the notes after them.", "values": {"curie_temperature_K": null, "mean_field_temperature_K": null, "curie_weiss_temperature_K": 5.0, "model_keeps_the_order": false, "magnon_bandwidth_meV": null, "mean_spins_with_what_they_induce_μB": {"Mn": 3.0}, "chief_couplings": [{"pair": "Mn–Mn", "distance_Å": 4.47, "neighbours": 4, "J_meV": -0.56}, {"pair": "Mn–Mn", "distance_Å": 5.39, "neighbours": 4, "J_meV": 0.7}, {"pair": "Mn–Mn", "distance_Å": 5.39, "neighbours": 4, "J_meV": 0.55}, {"pair": "Mn–Mn", "distance_Å": 6.33, "neighbours": 2, "J_meV": -0.71}, {"pair": "Mn–Mn", "distance_Å": 8.73, "neighbours": 2, "J_meV": -0.03}]}, "structure": {"cell": {"a": 4.473, "c": 8.73}, "sites": [["Mn", "2a", 0, 0, 0], ["Ti", "2a", 0, 0, 0.331], ["Ge", "2a", 0, 0, 0.6661], ["O", "4c", 0.1888, 0.1888, 0.832], ["O", "4c", 0.1971, 0.1971, 0.5041], ["O", "4c", 0.1981, 0.1981, 0.164]], "relaxed_in": "r²SCAN+U (U = 1.7 eV on Mn and 1.4 eV on Ti)", "starting_structure": "a calculated one from the Alexandria database"}, "ground_state": {"method": "r²SCAN+U", "program": "dft", "energy_above_hull_meV_per_atom": 22, "magnetic_order": "ferromagnetic", "kind_of_order_is_decided_in_this_method": false}, "notes_on_the_results": {"notes": ["They are fitted to E = −Σ J e·e over pairs of unit vectors, so a positive J favours parallel spins. There are 5 couplings, out to 8.7 Å, which take in those of longer bonds. The fit has no separate term for 3 bonds within that reach, the shortest at 6.33 Å, so their couplings are either missing or taken in by others. The fit misses the energies by 0.02 meV per spin, where those energies span 5.1 meV per spin.", "All of one atom's couplings add up to: Mn +1.28 meV.", "Cooled in UppASD, the model ends in a spiral or canted state, 0.77 meV per spin below this order. That gain is 54.5% of the cooled state's energy. In that state the Mn–Mn pairs at 4.47 Å that are parallel in this order have a mean cosine of 0.00, and the Mn–Mn pairs at 5.39 Å that are parallel in this order have a mean cosine of +0.43.", "In a classical Monte Carlo (UppASD) the cooled state orders at 4.7 K, against 11 K in mean field. Since that state isn't the collinear order that was calculated, neither of its temperatures is given as a value.", "The remaining notes are on the crystal's structure and ground state.", "The magnetic order is undecided, since the lowest states are too close to rank with confidence.", "The gap depends on the order: in r²SCAN+U and on the same k-points, another state, with opposed spins and no net moment, has a gap that is 0.47 eV wider."]}, "run_times": {"this_property": ["r²SCAN+U single point, 9 runs (spin-polarised): from 23 s (18 atoms, 75 k-points) to 46 s (36 atoms, 24 k-points) on 4 vCPUs (AMD EPYC), summing to 5.3 min.", "r²SCAN+U single point, 5 runs (36 atoms, spin-polarised): from 15 s to 21 s (both of those: 32 k-points) on 16 vCPUs (AMD EPYC), summing to 95 s.", "UppASD, classical Heisenberg Monte Carlo temperature scan with the model's ground state (2 spins and 16 couplings per cell, supercells of some thousands of spins): 37 s on 16 vCPUs (AMD EPYC).", "Together these used 56 vCPU-minutes."]}}